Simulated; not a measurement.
{"formula": "CeMn2Ge4O12", "space_group": "P4/nbm", "property": "effective masses", "method": {"name": "r²SCAN+U without spin–orbit coupling or phonons, as the bare bands' conductivity masses, averaged over each edge's carriers at 300 K", "program": "The DFT code and BoltzTraP2 26.3.1"}, "notes": ["A carrier's mass is the harmonic mean over directions.", "The distance to the next band is the least at one k-point, among the states within 0.1 eV of the edge.", "The moments are held in their order, which a real crystal may have lost at 300 K. Another order, even of nearly the same energy, can halve or double a heavy mass.", "Values are capped at 50 mₑ. A heavier mass is only rough, and the interpolation's noise can make it far too light.", "These masses can depend strongly on the U, and with the same U two codes differed by a quarter in one of our tests. Real carriers in such a crystal may hop as small polarons, which are left out.", "The remaining notes are on the crystal's structure and ground state.", "In our tests on oxides of divalent Mn or Ni, the gap in r²SCAN with a U was mostly too narrow, by up to 1.8 eV.", "r²SCAN+U can choose the wrong magnetic order, or give one to a crystal that really has none."], "caution": "Some of these results are doubtful; see the notes after them.", "values": {"electron_mass_mₑ": "over 50", "electron_masses_by_direction_mₑ": {"in the ab plane": "over 50", "along c": "over 50"}, "electron_density_of_states_mass_mₑ": 41, "effective_density_of_conduction_states_at_300_K_per_cm3": 6.6e+21, "distance_to_the_next_conduction_band_of_its_spin_eV": 0.0, "hole_mass_mₑ": 15, "hole_masses_by_direction_mₑ": {"in the ab plane": 12, "along c": 25}, "hole_density_of_states_mass_mₑ": 10, "effective_density_of_valence_states_at_300_K_per_cm3": 8.2e+20, "distance_to_the_next_valence_band_of_its_spin_eV": 0.0}, "structure": {"origin_choice": 2, "cell": {"a": 9.876, "c": 4.912}, "sites": [["Ce", "2a", 0.25, 0.25, 0], ["Mn", "4e", 0, 0, 0], ["Ge", "8l", 0.5245, 0.25, 0.5], ["O", "8m", 0.1303, 0.8697, 0.3279], ["O", "16n", 0.0633, 0.1658, 0.2451]], "relaxed_in": "r²SCAN+U (U = 1 eV on Ce and 1.7 eV on Mn)", "starting_structure": "a calculated one from the Materials Project"}, "ground_state": {"method": "r²SCAN+U", "program": "dft", "energy_above_hull_meV_per_atom": 0, "magnetic_order": "antiferromagnetic"}, "notes_on_the_results": {"notes": ["Electrons: 180 mₑ in the ab plane and 200 along c, with a harmonic mean of 190. Their density-of-states mass, with all bands and valleys, is 41.1 mₑ. Two bands of one spin meet at the edge, to within 5 meV.", "The gap of these bands, 0.63 eV, is well under HSE06's, 1.75, so their edges may be other states than the real ones, or have other shapes.", "The conduction band may be cerium's 4f, which r²SCAN misplaces.", "The magnetic cell is twice as large as the crystal's primitive cell. That folds the bands, so the next band can be the same one, brought from another wavevector.", "A check of the slopes at some points suggests that the interpolation makes the electrons about 9% too heavy."], "on_the_method": {"known_error": "We have no test on magnets or on bands as narrow as its electrons' and holes', whose masses depend strongly on the functional and the U, and whose real carriers often hop as small polarons."}}, "run_times": {"this_property": ["r²SCAN+U single point with band energies, 8 runs (76 atoms, 54 k-points, spin-polarised): from 1.9 min (bands at 2 k-points) to 18 min (bands at 160 k-points) on 16 vCPUs (AMD EPYC), summing to 81 min.", "BoltzTraP2, band interpolation and Boltzmann transport (76 atoms, 64 bands, 63 irreducible k-points): 6 s on 4 vCPUs (AMD EPYC).", "Together these used 22 vCPU-hours."]}}